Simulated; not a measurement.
{"title": "SiH₂(g) → SiH₂*, at the two atoms of the upper terrace's last dimer (bare Si and bare Si) on otherwise H-covered Si(001)-2×1 with rebonded SB steps", "sort": "addition to dangling bonds", "process": "epitaxy on Si from the vapour, or its doping, pretreatment or contamination", "equation": "SiH₂(g) → SiH₂*", "surface": "H-covered Si(001)-2×1 with rebonded SB steps: a strip of the top layer, three dimers long, that repeats every eight surface spacings. The steps cross its dimer rows, and the lower terrace's first atoms are bonded to their edges. Each dangling bond bears H, except at the reacting site. The site is the two atoms of the upper terrace's last dimer (Si and Si), which are bare. What it costs to uncover a site isn't counted. In the equation, * marks a group on the surface.", "molecules": ["silylene"], "series": [{"series": "addition to dangling bonds, as the site changes (reaction: SiH₂(g) → SiH₂*; crystal: Si; face: (001)-2×1 with rebonded SB steps; cover of the other sites: H)", "what_changes": "the site", "here": "at the two atoms of the upper terrace's last dimer (bare Si and bare Si)"}, {"series": "addition to dangling bonds, as the cover of the other sites changes (reaction: SiH₂(g) → SiH₂*; crystal: Si; face: (001)-2×1 with rebonded SB steps; at the two atoms of the upper terrace's last dimer (bare Si and bare Si))", "what_changes": "the cover of the other sites", "here": "H"}, {"series": "addition to dangling bonds, as the reaction changes (crystal: Si; face: (001)-2×1 with rebonded SB steps; cover of the other sites: H; at the two atoms of the upper terrace's last dimer (bare Si and bare Si))", "what_changes": "the reaction", "here": "SiH₂(g) → SiH₂*"}], "method": {"slab": "The slab has 7 atomic layers, and was built at the bulk's r²SCAN+rVV10 lattice constants. Its lowest two layers are held, as is the underside's ending of H. The top's reconstruction and cover were chosen, and weren't tested against others. For this record DFT relaxed all but the 128 held atoms of the slab's 294 (Si₂₀₄H₉₀), in a periodic cell of 15.37 by 30.75 Å at 90° (4.73 nm²) that is 25 Å high.", "dft": "Plane-wave PAW DFT in our DFT code, with a cutoff of 510 eV (around which the plane waves fade out), the single k-point (0.25, 0.25), Gaussian smearing of 0.02 eV and a dipole correction. Each gas is one molecule in a box, at the same cutoff. Structures were converged on r²SCAN+rVV10's own forces, to 0.03 eV/Å unless a doubt says otherwise, by our optimiser, in which a learned potential only chooses the next point. Each energy is then a single point with a search for lower electronic states, magnetic ones included. The values in HSE06-D3(BJ), rev-vdW-DF2 and RPBE are such single points on r²SCAN+rVV10's structures, and not those methods' own minima or saddles. RPBE has no dispersion term, so can put a state that dispersion binds, as it does a large adsorbed molecule, far too high.", "search": "Paths were searched with the potential PET-MAD (PET-MAD-S 1.6, learned from r²SCAN without spin), with D3(BJ) added. From 1 choice of reacting atoms it relaxed 114 poses with the bonds half made, tried to climb from 7 of them to saddles, and drove the bonds from 10 other starts, and found 12 paths, repeats included. One of the lowest paths was then tried in DFT. A lower path, or another reaction altogether, may exist. Any barrier between the gas and the path's start wasn't searched for in DFT.", "clusters": "A value “on a cluster” is the slab's in HSE06-D3(BJ), plus the named method's less HSE06-D3(BJ)'s on H14Si10, which is cut from each structure around the reacting atoms, with H on its 12 cut bonds. A gas is its own cluster. Those runs are our DFT code's, all-electron and scalar-relativistic, with the functionals in x2c-TZVPPall with added diffuse functions, and with no counterpoise correction. CCSD(T) is on restricted Hartree–Fock orbitals, with a frozen core and frozen natural orbitals, in x2c-TZVPPall, and MP2 adds the step to x2c-QZVPPall with diffuse functions, without extrapolating. Whatever the cluster leaves out, such as most of a molecule's binding by dispersion, stays the hybrid's. As a test of the cut, the change from r²SCAN+rVV10 to HSE06-D3(BJ) in the reaction energy differs by 0.01 eV between cluster and slab, or 0% of that value.", "zero_point_terms": "They are harmonic, from the vibrations of 9 atoms at and around the reacting bonds, with all the others held. Each is for r²SCAN+rVV10's own states, and needn't suit a method whose value is between others."}, "known_errors": ["This sort of step missed our check against measurements. Against the measured activation energy of acetylene's sticking on Si(001), with zero-point terms added and the lowest of our mechanisms, r²SCAN+rVV10 was 0.50 eV too low (311% of its size). On the same structures the error was 0.48 eV (302%) in HSE06-D3(BJ), 0.41 eV (255%) in rev-vdW-DF2, 0.01 eV (6%) in RPBE. An apparent activation energy of sticking is only a rough measure of the saddle's energy from the gas.", "In 94 random steps of this kind, a second search with two to four times the tries found a path more than 0.1 eV lower, or one with no barrier, in 6, where barriers averaged 1.0 eV. Six slower ones hadn't ended, and neither search can find a mechanism that wasn't among its routes.", "On our structures, mostly of non-metals, VASP's single points repeated 133 of r²SCAN+rVV10's barriers to 0.008 eV on average (1% of their mean size), and 159 reaction energies to 0.012 eV (1%). A finer k-mesh moved such values by under 0.01 eV on average (under 1%), and by 0.17 eV at most.", "Energies are electronic ones, extrapolated to no smearing, with no zero-point, thermal or entropy terms and no spin–orbit coupling. They hold for this slab and coverage, and the slab's size wasn't varied for this case."], "doubts": ["Some of these results are doubtful; see the notes after them."], "reacting_bonds": {"site_and_mechanism": "the Si atom bridges the two sites", "bonds_to_form": ["Si295–Si3", "Si295–Si4"]}, "outcome": "No barrier was found along this path. DFT followed it downhill to the reacted state. It starts 0.49 eV below the reactants apart, with the gas's nearest atom 3.5 Å from one of the surface's.", "values": [{"quantity": "barrier from the path's start to its end", "definition": "No saddle was found, in r²SCAN+rVV10. The other methods didn't test that.", "eV": {"r²SCAN+rVV10": 0.0}}, {"quantity": "reaction energy", "definition": "The energy of the path's end less that of the reactants apart. It's negative where the step releases energy. The product is the minimum in which this path ends, and may not be the lowest.", "eV": {"r²SCAN+rVV10": -3.82, "CCSD(T) on a cluster": -3.44, "HSE06-D3(BJ)": -3.78, "rev-vdW-DF2": -3.43, "RPBE": -3.21, "ωB97M-V on a cluster": -3.5}, "agreement": "The slab's 3 methods with dispersion agree on the sign, and span 0.39 eV, or 10% of r²SCAN+rVV10's value. RPBE, without dispersion, has the same sign as r²SCAN+rVV10.", "zero_point_term_to_add_eV": {"r²SCAN+rVV10": 0.16}}], "states": {"about": "All of these are r²SCAN+rVV10's, unless a key names another method. An atom's number is its place in the cell, and a bonded neighbour is any atom within about 1.3 times the sum of the covalent radii, which at a saddle can be a mere contact. Energies count from the surface before the step, with any arriving gas far away. Stiff vibrations are the harmonic ones above 1300 cm⁻¹, of the atoms around the reacting bonds alone. Bader's charges are left out where their basins were doubtful, and on a slab with covalent bonds between like atoms, where their signs can mislead. Löwdin's are on another scale, and are too positive by the electrons that their orbitals miss, as their mean shows. Atoms' moments are Hirshfeld's. A slab's gap and edges are those of the whole thin slab at its k-points, surface states and underside included, so they aren't the material's own. Those points omit Γ, so they can overstate even the slab's gap, and serve only to compare states. Where a molecule has no bound empty level, its LUMO is a state of its box. The dipole is the whole cell's, and is positive where its positive end is on top.", "in_order": [{"state": "the surface before the step", "is": "a minimum", "bonded_neighbours_Å": {"Si3": "Si4 2.25, Si27 2.40, Si31 2.41", "Si4": "Si3 2.25, Si32 2.42, Si28 2.43"}, "loewdin_charges_e": {"Si3": 0.1, "Si4": -0.06, "mean of all atoms": 0.04}, "moments_muB": {"cell": 0.0, "Si4": -0.17, "Si3": 0.15}, "gap_eV": {"r²SCAN+rVV10": 0.88, "HSE06-D3(BJ)": 1.2}, "band_edges_from_the_vacuum_eV": {"r²SCAN+rVV10": {"highest_filled": -4.82, "lowest_empty": -3.94}, "HSE06-D3(BJ)": {"highest_filled": -4.94, "lowest_empty": -3.75}}, "dipole_e_Å": 0.43}, {"state": "the arriving gas", "is": "a molecule of SiH₂", "stiff_vibrations_per_cm": [2040, 2044], "bonded_neighbours_Å": {"Si295": "H297 1.52, H296 1.52"}, "loewdin_charges_e": {"Si295": 0.29, "mean of all atoms": 0.05}, "homo_lumo_gap_eV": {"r²SCAN+rVV10": 2.58, "HSE06-D3(BJ)": 3.01}}, {"state": "the path's start", "is": "no minimum, but the point from which DFT's free relaxation began, as the potential's search placed it", "energy_eV": -0.49, "lengths_Å": {"Si295–Si3": 3.53, "Si295–Si4": 4.15}}, {"state": "the path's end", "is": "a minimum", "energy_eV": -3.82, "lengths_Å": {"Si295–Si3": 2.33, "Si295–Si4": 2.33}, "stiff_vibrations_per_cm": [2186, 2214], "bonded_neighbours_Å": {"Si3": "Si295 2.33, Si4 2.43, Si27 2.43, Si31 2.43", "Si4": "Si295 2.33, Si3 2.43, Si32 2.43, Si28 2.43", "Si295": "H297 1.48, H296 1.49, Si4 2.33, Si3 2.33"}, "loewdin_charges_e": {"Si3": -0.01, "Si4": -0.01, "Si295": 0.33, "mean of all atoms": 0.04}, "gap_eV": {"r²SCAN+rVV10": 1.42, "HSE06-D3(BJ)": 1.84}, "dipole_e_Å": 0.52}]}, "structures": {"about": "Positions in Å of the reacting groups and the atoms that hold them, with the vacuum along +z. The slab is periodic in its plane, so two bonded atoms may be printed a cell apart. The minima and saddles are r²SCAN+rVV10's.", "the path's start": "Si3 8.35 15.13 15.22; Si4 10.57 15.07 14.53; Si27 7.74 13.18 13.70; Si28 11.51 13.07 13.60; Si31 7.82 17.16 13.88; Si32 11.43 17.24 13.80; Si295 9.51 16.34 18.33; H296 8.27 16.67 19.16; H297 9.61 14.93 18.87", "the path's end": "Si3 8.40 15.09 14.80; Si4 10.82 15.09 14.80; Si27 7.75 13.09 13.56; Si28 11.47 13.09 13.56; Si31 7.80 17.23 13.81; Si32 11.42 17.23 13.81; Si295 9.61 15.07 16.79; H296 9.61 16.28 17.66; H297 9.61 13.82 17.59"}, "notes_on_the_results": {"doubts": ["The single point of the arriving gas has a force of 0.24 eV/Å, where the run that made its structure had 0.01."]}, "run_times": ["relaxations with the learned potential PET-MAD and D3(BJ) (294 atoms): 118 s on 8 vCPUs (AMD EPYC).", "search for the step's paths with the learned potential PET-MAD and D3(BJ) (297 atoms): 6,184 s on 16 vCPUs (AMD EPYC).", "r²SCAN+rVV10 relaxation in our DFT code, with the learned potential PET-MAD choosing the steps, 4 runs (294 to 297 atoms): 231 to 3,164 s each on 16 vCPUs (AMD EPYC).", "a run of our DFT code that needed more memory, 6 runs (294 to 297 atoms): 205 to 803 s each on 16 vCPUs (AMD EPYC, Intel Xeon).", "r²SCAN+rVV10 single point in our DFT code, with a search for lower electronic states, 4 runs (294 to 297 atoms): 206 to 1,498 s each on 32 vCPUs (AMD EPYC).", "r²SCAN+rVV10 relaxation of a molecule in our DFT code, with the learned potential PET-MAD choosing the steps (3 atoms): 16 s on 8 vCPUs (AMD EPYC).", "r²SCAN+rVV10 single point of a molecule in our DFT code, with a search for lower electronic states (3 atoms): 55 s on 8 vCPUs (AMD EPYC).", "r²SCAN+rVV10 search for saddles and their ends in our DFT code, with the learned potential PET-MAD choosing the steps (297 atoms): 3,712 s on 16 vCPUs (Intel Xeon).", "r²SCAN+rVV10 single point in our DFT code, with a search for lower electronic states, 2 runs (297 atoms): 551 to 701 s each on 16 vCPUs (AMD EPYC, Intel Xeon).", "rev-vdW-DF2 single point of a molecule in our DFT code, with a search for lower electronic states (3 atoms): 14 s on 8 vCPUs (AMD EPYC).", "RPBE single point of a molecule in our DFT code, with a search for lower electronic states (3 atoms): 8 s on 8 vCPUs (AMD EPYC).", "HSE06-D3(BJ) single point of a molecule in our DFT code, with a search for lower electronic states (3 atoms): 20 s on 8 vCPUs (AMD EPYC).", "rev-vdW-DF2 single point in our DFT code, with a search for lower electronic states, 2 runs (294 to 297 atoms): 157 to 308 s each on 32 vCPUs (AMD EPYC).", "RPBE single point in our DFT code, with a search for lower electronic states, 2 runs (294 to 297 atoms): 214 to 599 s each on 16 vCPUs (AMD EPYC, Intel Xeon).", "HSE06-D3(BJ) single point in our DFT code, with a search for lower electronic states (294 atoms): 80 s on one H100.", "HSE06-D3(BJ) single point in our DFT code, with a search for lower electronic states (297 atoms): 45 s on one H200.", "r²SCAN+rVV10 force constants by finite differences in our DFT code, 2 runs (294 to 297 atoms): 1,394 to 2,215 s each on 16 vCPUs (AMD EPYC).", "r²SCAN+rVV10 force constants by finite differences in our DFT code (3 atoms): 43 s on 8 vCPUs (AMD EPYC).", "single points of a molecule or a capped cluster in HSE06-D3(BJ), ωB97M-V, r²SCAN+rVV10, in a triple-zeta basis, in our DFT code, 3 runs (3 to 24 atoms): 4 to 46 s each on 8 vCPUs (AMD EPYC, Intel Xeon).", "CCSD(T) of a molecule or a capped cluster in a triple-zeta basis, with MP2 in a quadruple-zeta one, in our DFT code, 2 runs (21 to 24 atoms): 117 to 176 s each on 32 vCPUs (AMD EPYC, Intel Xeon).", "CCSD(T) of a molecule or a capped cluster in a triple-zeta basis, with MP2 in a quadruple-zeta one, in our DFT code (3 atoms): 5 s on 8 vCPUs (AMD EPYC)."]}